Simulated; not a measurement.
{"formula": "K2TiF6", "space_group": "Fm-3m", "property": "band gap", "method": {"name": "HSE06, without phonons or spin–orbit coupling, but for the values that name the coupling", "program": "our DFT code", "known_error": "We have no test on such crystals, and in our tests on other compounds of early transition metals HSE06 was usually wider than the measured gap, mostly an edge of absorption, by 0.4 to 1.0 eV."}, "values": {"band_gap_eV": 7.29, "gap_type": "direct", "valence_top_at": "Γ", "conduction_bottom_at": "Γ", "least_direct_gap_eV": 7.29, "band_gap_with_spin_orbit_eV": 7.28}, "structure": {"cell": {"a": 8.245}, "sites": [["K", "8c", 0.25, 0.25, 0.25], ["Ti", "4a", 0, 0, 0], ["F", "24e", 0.2265, 0, 0]], "relaxed_in": "r²SCAN", "starting_structure": "a calculated one from the Materials Cloud three-dimensional crystals database, as copied in the data set Massive Atomic Diversity"}, "ground_state": {"method": "r²SCAN", "program": "our DFT code", "energy_above_hull_meV_per_atom": 30, "band_gap_eV": 5.62, "magnetic_order": "none"}, "repeats": [{"of": "relaxation and ground state", "report": ["VASP relaxed K₂TiF₆ again in r²SCAN, from our DFT code's structure but with its own starting spins, with VASP's own PAW files and energies of the elements. Our DFT code's values are in brackets.", "It has space group Fm-3m, with a = 8.236 Å (8.245 Å), and no atom shifted by more than 0.002 Å within the cell.", "Formation energy: −3.519 eV per atom (−3.504).", "Volume: 15.52 Å³ per atom (15.57).", "Gap in HSE06: 7.30 eV (7.29).", "Gap in r²SCAN: 5.62 eV (5.62).", "For the gap, VASP ran HSE06 on a coarse k-mesh. Its gap is corrected by the change in our DFT code's from that mesh to the ground state's, which is under 0.01 eV."], "run_times": {"this_calculation": ["The learned potential PET-OMat, finite-difference Hessian to precondition DFT's relaxation (9 atoms): 14 s on 4 vCPUs (AMD EPYC).", "Our DFT code, HSE06 single point with band energies (9 atoms, 16 k-points, bands at 2 k-points): 6 s on 16 vCPUs (AMD EPYC)."]}}, {"of": "a study of the band edges with spin–orbit coupling", "report": ["VASP calculated the crystal again in r²SCAN with spin–orbit coupling, self-consistently and with no atom moved. VASP's levels were taken at the k-points of our DFT code's edges. The bands without the coupling are our DFT code's.", "Band gap with the coupling: 5.60 eV, indirect, from Γ to X. At the valence edge's k-point the direct gap is only 1.5 meV wider.", "Without the coupling, the valence edge at Γ is a threefold level. With it, the second pair of levels there lies under 1 meV lower than the first, and the third 32 meV lower. The closest fit to one threefold level has a split-off energy of 32 meV. That doesn't count as a value, since without the coupling another level lies only 264 meV beyond it, and may be among those pairs.", "Without the coupling, the conduction edge at X has three levels within 141 meV. With it, the second pair of levels there lies 130 meV higher than the first, and the third 158 meV higher. The closest fit to one threefold level has a split-off energy of 38 meV. That doesn't count as a value, since unrelated levels can fit so small an energy by chance.", "The crystal has an inversion, which with time reversal keeps every level twofold, so no band's spins are split."]}], "notes_on_the_results": {"notes": ["The conduction bands are as low at X, to within 0.01 eV.", "The gap with spin–orbit coupling is HSE06's, less the 0.01 eV that the coupling takes from the gap in r²SCAN on this structure.", "The remaining notes are on the crystal's structure and ground state.", "The crystal lies 30 meV per atom above another structure of this formula, a measured one (COD 2310962) in space group P-3m1."]}, "run_times": {"this_property": ["Our DFT code, HSE06 single point (9 atoms, 4×4×4 k-mesh): 7 s on 16 vCPUs (AMD EPYC).", "Our DFT code, r²SCAN+SOC single point with band energies (9 atoms, 4×4×4 k-mesh, with a search for the band edges over many further k-points): 6 s on 16 vCPUs (AMD EPYC).", "Together these used 3.5 vCPU-minutes.", "Of these, the runs added for a study of the band edges with spin–orbit coupling (methods run: r²SCAN+SOC) used 96 vCPU-seconds.", "A calculation may also rest on runs that weren't added for it."]}}